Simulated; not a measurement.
{"formula": "CaZn2", "space_group": "Imma", "property": "relaxed structure and ground state", "method": {"name": "vdW-DF3-opt2", "program": "VASP 6.6.1", "in_general": "The crystal is relaxed with density functional theory in VASP, a plane-wave PAW code, using vdW-DF3-opt2, a nonlocal van der Waals functional, with spin. DFT starts from a learned potential's guess (PET-MAD or PET-OMat) where that lies near the starting structure, and from the starting structure too where the guess goes far. A few collinear magnetic orders are tried wherever a moment survives, and the relaxation keeps the starting symmetry unless such an order lowers it. All this is at 0 K, for perfectly ordered crystals, without zero-point energy, spin–orbit coupling or a Hubbard U. VASP gives the energies, forces and stresses, and our own optimiser moves the atoms and the cell, with the stress corrected for the finite cutoff."}, "structure": {"cell": {"a": 4.516, "b": 7.265, "c": 7.487}, "sites": [["Ca", "4e", 0, 0.25, 0.0508], ["Zn", "8h", 0, 0.0607, 0.6638]], "relaxed_in": "vdW-DF3-opt2", "starting_structure": "a calculated one from the Materials Project", "before_relaxation": {"space_group": "Imma", "cell": {"a": 4.549, "b": 7.343, "c": 7.431}, "sites": [["Ca", "4e", 0, 0.25, 0.0527], ["Zn", "8h", 0, 0.0642, 0.6635]]}}, "values": {"volume_Å3_per_atom": 20.47, "density_g_per_cm3": 4.62, "formation_energy_eV_per_atom": -0.343, "band_gap_eV": 0.0, "magnetic_order": "none"}, "notes_on_the_results": {"notes": ["Relaxed CaZn₂: space group Imma, 6 atoms in the primitive cell, 20.47 Å³ per atom, 4.62 g/cm³", "Neighbours: Ca has 12 Zn at 3.09 to 3.30 Å and 4 Ca (2 at 3.71 and 2 at 3.74 Å). Zn has 4 Zn (2 at 2.60, 1 at 2.61 and 1 at 2.75 Å) and 6 Ca at 3.09 to 3.30 Å.", "Formation energy: −0.343 eV per atom, from fcc Ca (space group Fm-3m) and hcp Zn (space group P6_3/mmc).", "Magnetism: no moments. No lower state came from starting with parallel spins.", "Band gap (vdW-DF3-opt2): none, so it is a metal. The density of states at the Fermi level, averaged over about 0.1 eV, is 0.54 per eV per atom."]}, "run_times": {"this_calculation": ["VASP, vdW-DF3-opt2 single point, 4 runs (6 atoms): from 25 s (45 k-points, spin-polarised, light settings) to 99 s (360 k-points) on 16 vCPUs, summing to 3.1 min.", "The learned potential PET-OMat, finite-difference Hessian to precondition DFT's relaxation, 2 runs (6 atoms): 8 s each on 4 vCPUs (Intel Xeon).", "VASP, vdW-DF3-opt2 relaxation, 2 runs (6 atoms): 3.2 min (360 k-points, 3 steps) and 3.3 min (160 k-points, 4 steps) on 16 vCPUs.", "VASP, vdW-DF3-opt2 single point with band energies (6 atoms, 360 k-points, bands at 145 k-points): 2.0 min on 16 vCPUs (AMD EPYC).", "Together these used 3.1 vCPU-hours."]}}